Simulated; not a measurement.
{"formula": "Pd4Ag4Au5", "space_group": "I4/m", "property": "optical response and colour of a metal", "method": {"name": "r²SCAN", "program": "dft", "known_error": "In our tests on 21 metals, its reflectance near 633 nm missed the measured one by 4 percentage points in the median, but by 19 to 28 in copper, TiN and AuAl₂, and in an earlier test by 38 in VN."}, "notes": ["The spectrum is that of independent particles, without local fields or spin–orbit coupling. The free electrons' damping isn't calculated, but taken as 0.1 eV. The transitions between bands are smeared by 0.1 eV, and their lifetimes, which would smooth peaks and dips, are left out.", "A reflectance is a flat surface's at normal incidence, and the colour is that of its mirror reflection in daylight. They and ε are means over polarisations. The film is free-standing and has that mean ε, and the sunlight is AM1.5G. The sphere is far smaller than the wavelength, and a value for a range is a mean over photon energy.", "r²SCAN puts the filled d bands of Ag and Au too high, so any transitions from them begin too low, in a true metal by some tenths of an eV.", "The lowest plasmon is taken as the first energy at which ε₁ rises through zero with an ε₂ under 2, or under 5 if that zero is sharp."], "values": {"unscreened_plasma_energy_of_free_electrons_eV": 5.3, "least_unscreened_plasma_energy_over_polarisations_eV": 5.05, "polarisation_of_plasmon_and_onset": "none, as they are those of the mean ε", "lowest_plasmon_eV": null, "interband_onset_eV": null, "reflectance_percent": {"450 nm": 55, "550 nm": 61, "633 nm": 65, "650 nm": 65}, "permittivity_at_633_nm": {"ε1": -9.7, "ε2": 15}, "interband_ε2": {"0.5 eV": 101, "0.75 eV": 40, "1 eV": 28, "1.25 eV": 22, "1.5 eV": 19, "2 eV": 14, "3 eV": 9.1, "5 eV": 4.7}, "plasmonic_quality_−ε1/ε2_at_633_nm": 0.63, "colour_CIELAB": {"L*": 82, "a*": 1, "b*": 6, "C*": 6}, "sunlight_absorbed_by_an_opaque_piece_percent": 31, "daylight_through_a_10_nm_film_percent": 30, "width_of_hyperbolic_range_eV": 0.0, "absorption_of_a_small_sphere_in_water_um2_per_um3": {"400 to 700 nm": 22, "700 to 1350 nm": 4.7}, "mean_interband_ε2_from_800_to_2500_nm": 35}, "structure": {"cell": {"a": 10.307, "c": 4.055}, "sites": [["Pd", "8h", 0.0739, 0.387, 0], ["Ag", "8h", 0.1548, 0.7671, 0], ["Au", "2a", 0, 0, 0], ["Au", "8h", 0.3019, 0.5362, 0]], "relaxed_in": "r²SCAN", "starting_structure": "a calculated one from the Alexandria database"}, "ground_state": {"method": "r²SCAN", "program": "dft", "energy_above_hull_meV_per_atom": 23, "magnetic_order": "none"}, "notes_on_the_results": {"notes": ["The free electrons' plasma energy is 5.30 eV (5.4 across c and 5.1 along c). The mean ε₁ first rises through zero at 6.39 eV, but with an ε₂ of 3.4 that is too damped to count as a plasmon. With such a loss a zero counts only if its width is under a fifth of its energy, and this one's width is 6.13 eV. The mean ε has no plasmon up to 24 eV.", "The mean ε₂ of the transitions between bands is already over 1 at 0.3 eV, the lowest energy that is looked at, so no onset is given.", "The absorption of a small sphere of it in water has no strong, clear peak between 0.5 and 5 eV, but rises to 89 μm² per μm³ by 5 eV. The sphere's plasmon needs ε₁ near −3.5 and a small ε₂."]}, "run_times": {"this_property": ["r²SCAN single point with independent-particle optics (13 atoms, 324 k-points, 162-point k-mesh for the optics, 208 bands, k·p interpolation between the k-points): 2.0 min on 4 vCPUs (AMD EPYC)."]}}